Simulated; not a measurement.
{"formula": "TaSiAs", "space_group": "P4/nmm", "property": "plasma frequency and Fermi velocity", "method": {"name": "r²SCAN", "program": "The DFT code and BoltzTraP2 26.3.1", "known_error": "In our tests on 28 metals, its plasma frequencies missed the measured ones by 13% in the median and were mostly too high, most of all in the magnets Fe and FeSn, at 1.7 and 2.6 times the measured."}, "notes": ["BoltzTraP2 interpolated the bands from 1260 irreducible k-points. The sums over the Fermi surface are at 300 K, without spin–orbit coupling. The plasma frequency is Drude's, unscreened. All electrons are taken to have one mean free path λ, which isn't calculated. Correlations that make electrons heavier are left out."], "structure": {"origin_choice": 2, "cell": {"a": 3.502, "c": 7.869}, "sites": [["Ta", "2c", 0.25, 0.25, 0.2545], ["Si", "2a", 0.75, 0.25, 0], ["As", "2c", 0.25, 0.25, 0.6127]], "relaxed_in": "r²SCAN", "starting_structure": "a measured one from the Crystallography Open Database"}, "values": {"plasma_frequency_eV": 2.75, "rms_fermi_velocity_1e5_m_per_s": 4.44, "resistivity_times_mean_free_path_1e-16_ohm_m2": 31.3, "lowest_plasma_frequency_eV": 2.59, "highest_plasma_frequency_eV": 3.04, "resistivity_times_mean_free_path_along_best_axis_1e-16_ohm_m2": 28.6, "resistivity_times_mean_free_path_along_worst_axis_1e-16_ohm_m2": 32.8}, "ground_state": {"method": "r²SCAN", "program": "dft", "energy_above_hull_meV_per_atom": 0, "magnetic_order": "none"}, "notes_on_the_results": {"notes": ["The plasma frequency is 2.59 eV in the ab plane and 3.04 along c, with a root mean square of 2.75.", "The resistivity times λ is 32.8 × 10⁻¹⁶ Ω m² in the ab plane and 28.6 along c, with a harmonic mean of 31.3."]}, "run_times": {"this_property": ["r²SCAN single point with band energies, 5 runs (6 atoms, 486 k-points): from 10 s to 20 s (both of those: bands at 320 k-points) on 4 vCPUs, summing to 64 s.", "r²SCAN single point with band energies, 2 runs (6 atoms, 486 k-points): 6 s (bands at 476 k-points) and 11 s (bands at 1,260 k-points) on 16 vCPUs (AMD EPYC).", "BoltzTraP2, band interpolation and Boltzmann transport, 4 runs (6 atoms, 4 bands): from 3 s (84 irreducible k-points) to 10 s (1,260 irreducible k-points) on 4 vCPUs (Intel Xeon), summing to 20 s.", "Together these used 10 vCPU-minutes."]}}